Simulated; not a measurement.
{"formula": "FrPaTe3", "space_group": "Pm-3m", "property": "relaxed structure and formation energy", "method": {"name": "r²SCAN+rVV10", "program": "dft", "known_error": "On compounds of Pa to Cm in our tests, with or without rVV10, it missed over 50 measured formation enthalpies by 0.07 to 0.08 eV per atom and 147 volumes by 2.2% on average."}, "notes": ["A learned potential took the relaxation's first steps, and DFT finished it. No distortion of lower symmetry was looked for, except any that an order of spins or orbitals brings, so the crystal may be unstable against one.", "The values with spin–orbit coupling rest on a further run, with no atom moved. All the others leave it out. With Pa to Cm we haven't tested the coupling's effect on the formation energy against measurement, and it can differ much between functionals and between programs.", "The hull is built from a list of measured and predicted phases of these elements, in the same method. Most of those were relaxed by a learned potential and then loosely by DFT, which in a few left the potential's cell as it was.", "Our list of phases has no other structure of this formula, so none was compared.", "Nearly all the compounds of Fr from which the hull is built are copies of like elements' compounds, so a missing competing phase is likelier than usual.", "Few compounds of Pa have been made, so a missing competing phase is likelier than usual.", "Francium and protactinium have no stable isotopes, so this crystal is radioactive.", "Its two gaps alone don't show whether spin–orbit coupling has inverted the bands.", "Without spin–orbit coupling, a narrow gap in r²SCAN+rVV10 of a compound of Sb, Te, Hg or Tl can be too wide as well as too narrow.", "With spin–orbit coupling a gap in r²SCAN+rVV10 is usually too narrow, unless the bands are inverted, so it needn't be nearer the real one than the gap without."], "caution": "Some of these results are doubtful; see the notes after them.", "values": {"formation_energy_eV_per_atom": -1.123, "energy_above_hull_meV_per_atom": 0, "band_gap_eV": 0.56, "gap_is_direct": true, "least_direct_gap_eV": 0.56, "density_g_per_cm3": 6.69, "volume_Å3_per_atom": 41.55, "magnetic_order": "none", "formation_energy_with_spin_orbit_eV_per_atom": -1.135, "band_gap_with_spin_orbit_eV": 0.16, "least_direct_gap_with_spin_orbit_eV": 0.16, "dimensions_of_bonding": 3, "is_polar": false, "nearest_neighbours_Å": {"Pa–Te": 2.96, "Fr–Te": 4.19}, "neighbours": {"Fr": "12 Te at 4.19 Å [FrTe₁₂ cuboctahedron]", "Pa": "6 Te at 2.96 Å [PaTe₆ octahedron]", "Te": "2 Pa at 2.96 Å (180° apart) and 4 Fr at 4.19 Å"}, "lowest_mixture_of_other_formulas": [{"formula": "FrPa2Te5", "space_group": "I4/mcm", "share_of_atoms": 0.8, "formation_energy_eV_per_atom": -1.134, "structure_is_by_analogy": true}, {"formula": "Fr2Te2", "space_group": "Pbam", "share_of_atoms": 0.2, "formation_energy_eV_per_atom": -1.03, "structure_is_by_analogy": true}], "energy_above_that_mixture_meV_per_atom": -10}, "structure": {"cell": {"a": 5.923}, "sites": [["Fr", "1a", 0, 0, 0], ["Pa", "1b", 0.5, 0.5, 0.5], ["Te", "3c", 0, 0.5, 0.5]], "relaxed_in": "r²SCAN+rVV10", "before_relaxation": {"source": "a guess, made by putting other elements into another crystal's structure, with its cell estimated from like compounds, by learned potentials and a fit to DFT's volumes", "space_group": "Pm-3m", "cell": {"a": 6}, "sites": [["Fr", "1a", 0, 0, 0], ["Pa", "1b", 0.5, 0.5, 0.5], ["Te", "3c", 0, 0.5, 0.5]]}}, "notes_on_the_results": {"notes": ["With a gap as narrow as this crystal's, r²SCAN+rVV10 can put the wrong valley lowest, as it does in Ge.", "Through its 6 Te, Pa shares corners with 6 Pa (Pa–Te–Pa 180°). That count leaves out Fr.", "The formation energy is relative to bcc Fr (a calculated form, as the solid has never been made), tetragonal Pa and trigonal Te.", "The relaxed crystal is itself among the listed phases, one built by analogy with a form of CsPaTe₃.", "No moments survive from a start with parallel spins.", "The band gap is direct, at R."]}, "run_times": {"relaxation_and_ground_state": ["The learned potential PET-MAD, first guess at the structure, which DFT may not use (5 atoms): 11 s on 4 vCPUs (Intel Xeon).", "r²SCAN+rVV10 single point, 3 runs (5 atoms): from 16 s (54 k-points) to 49 s (54 k-points, spin-polarised) on 4 vCPUs (Intel Xeon), summing to 1.7 min.", "r²SCAN+rVV10 relaxation, 2 runs (5 atoms): 54 s (256 k-points, 2 steps) and 70 s (5×5×5 k-mesh, 5 steps) on 4 vCPUs (Intel Xeon).", "r²SCAN+rVV10 single point with band energies, 3 runs (5 atoms, 108 k-points): from 17 s (bands at 10 k-points) to 36 s (bands at 51 k-points) on 4 vCPUs (Intel Xeon), summing to 81 s.", "r²SCAN+rVV10+SOC single point with band energies (5 atoms, 54 k-points, bands at 7 k-points): 2.2 min on 4 vCPUs (Intel Xeon).", "r²SCAN+rVV10+SOC single point with band energies (5 atoms, 54 k-points, with a search for the band edges over many further k-points): 27 s on 16 vCPUs (AMD EPYC).", "Together these used 37 vCPU-minutes."]}}